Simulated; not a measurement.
{"formula": "C7H6N4O4", "space_group": "P-1", "property": "band gap", "method": {"name": "HSE06, without phonons or spin–orbit coupling, but for the values that name the coupling", "program": "dft", "known_error": ""}, "notes": ["HSE06's band edges were sought on its k-mesh, at points where the ground state's bands lie at or near their edges, and where its own levels pointed to a narrower gap. So a place that symmetry doesn't fix is usually taken from those bands, and is only rough.", "Coordinates of k are in the reciprocal axes of the conventional cell."], "structure": {"cell": {"a": 4.508, "b": 9.301, "c": 9.624, "alpha": 89.48, "beta": 94.9, "gamma": 102.12}, "sites": [["C", "2i", 0.0124, 0.2438, 0.3834], ["C", "2i", 0.0271, 0.2464, 0.1345], ["C", "2i", 0.1095, 0.1845, 0.2635], ["C", "2i", 0.127, 0.6413, 0.8755], ["C", "2i", 0.1556, 0.6464, 0.6255], ["C", "2i", 0.2174, 0.588, 0.754], ["C", "2i", 0.2699, 0.0669, 0.2643], ["H", "2i", 0.0865, 0.2014, 0.0402], ["H", "2i", 0.1879, 0.5974, 0.9758], ["H", "2i", 0.2301, 0.6065, 0.5321], ["H", "2i", 0.3259, 0.0144, 0.3605], ["H", "2i", 0.4457, 0.1145, 0.9412], ["H", "2i", 0.4707, 0.1398, 0.7593], ["O", "2i", 0.0474, 0.763, 0.3812], ["O", "2i", 0.2781, 0.1215, 0.5453], ["O", "2i", 0.3702, 0.397, 0.8714], ["O", "2i", 0.5119, 0.4439, 0.663], ["N", "2i", 0.0845, 0.1974, 0.5244], ["N", "2i", 0.3468, 0.0225, 0.1464], ["N", "2i", 0.3779, 0.4688, 0.7631], ["N", "2i", 0.476, 0.9093, 0.1495]], "relaxed_in": "r²SCAN+rVV10", "starting_structure": "a measured one from the Crystallography Open Database"}, "values": {"band_gap_eV": 2.04, "gap_type": "indirect", "valence_top_at": "zone-boundary point k = (0.5, 0, 0)", "conduction_bottom_at": "zone-boundary point k = (0.5, 0, −0.5)", "least_direct_gap_eV": 2.1, "least_direct_gap_at": "near k = (0.5, 0, −0.33)", "band_gap_with_spin_orbit_eV": 2.04}, "ground_state": {"method": "r²SCAN+rVV10", "program": "dft", "energy_above_hull_meV_per_atom": 545, "band_gap_eV": 1.47, "magnetic_order": "none"}, "notes_on_the_results": {"notes": ["Spin–orbit coupling doesn't change the gap in r²SCAN on this structure, and so is taken not to change HSE06's.", "The remaining notes are on the crystal's structure and ground state.", "Its volume ends 9% smaller than in the measured structure from which it began. The calculation leaves out thermal and zero-point expansion."]}, "run_times": {"this_property": ["HSE06 single point with band energies (42 atoms, 54 k-points, bands at 6 k-points): 33 s on 32 vCPUs (AMD EPYC).", "r²SCAN single point, 2 runs (42 atoms): 7 s (24 k-points) and 16 s (96 k-points) on 16 vCPUs (AMD EPYC).", "r²SCAN single point with band energies, 3 runs (42 atoms, 24 k-points): from 7 s (bands at 15 k-points) to 20 s (bands at 101 k-points) on 16 vCPUs (AMD EPYC), summing to 41 s.", "r²SCAN+SOC single point with band energies (42 atoms, 24 k-points, with a search for the band edges over many further k-points): 17 s on 16 vCPUs (AMD EPYC).", "Together these used 39 vCPU-minutes.", "Of these, the runs added for a study of the band edges with spin–orbit coupling (methods run: r²SCAN, r²SCAN+SOC) used 22 vCPU-minutes.", "A calculation may also rest on runs that weren't added for it."]}}